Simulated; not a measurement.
{"title": "On ZnF₂(110), Si(CH₃)₄ hands one CH₃ to one Zn atom, and leaves with one of the surface's halogen atoms", "sort": "barrier of a ligand exchange", "process": "A model of a step in thermal atomic layer etching. Materials and reagents are varied systematically, so this pair needn't be a known or workable etch.", "equation": "F* + Si(CH₃)₄ → CH₃* + SiF(CH₃)₃", "notation": "A star marks what is bound to the surface. Each gas is the one written molecule, though some would condense or form dimers, as those of Al and Ga do strongly.", "surface": "ZnF₂(110). The reacting atom is one of the top Zn atoms, chosen for its low coordination. It starts with 5 F as neighbours, of which no F is terminal. Only paths that hand the ligand to that atom were searched.", "series": [{"series": "On fluorides and fluorinated surfaces, Si(CH₃)₄ hands one CH₃ to a metal atom, and leaves with one of the surface's halogen atoms", "what_changes": "the surface", "here": "ZnF₂(110)"}, {"series": "On surfaces of ZnF₂, Si(CH₃)₄ hands one CH₃ to a metal atom, and leaves with one of the surface's halogen atoms", "what_changes": "the face or the site", "here": "ZnF₂(110)"}, {"series": "On the (110) face of a rutile difluoride, Si(CH₃)₄ hands one CH₃ to a metal atom, and leaves with one of the surface's halogen atoms", "what_changes": "the compound", "here": "ZnF₂"}, {"series": "On ZnF₂(110), a reagent hands one CH₃ to one Zn atom, and leaves with one of the surface's halogen atoms", "what_changes": "the reagent", "here": "Si(CH₃)₄"}, {"series": "On ZnF₂(110), Si(CH₃)₃L hands one L to one Zn atom, and leaves with one of the surface's halogen atoms", "what_changes": "the ligand L", "here": "CH₃"}, {"series": "On ZnF₂(110), SiL₄ hands one L to one Zn atom, and leaves with one of the surface's halogen atoms", "what_changes": "the ligand L", "here": "CH₃"}], "method": {"slab": "The slab was cut from the crystal, at r²SCAN+rVV10's lattice, as a stoichiometric and nonpolar one whose ending the learned potential PET-MAD chose. Both its sides were relaxed in r²SCAN+rVV10 before its lowest atoms were held. For this record DFT relaxed all but the 40 held atoms of the slab's 144 (Zn₄₈F₉₆), in a periodic cell of 13.24 by 14.13 Å at 62° (1.65 nm²) that is 27.5 Å high.", "dft": "Plane-wave PAW DFT, with a cutoff of 570 eV (around which the plane waves fade out), the Γ point alone, Gaussian smearing of 0.02 eV and a dipole correction. Each gas is one molecule in a box, at the same cutoff. Structures were converged on r²SCAN+rVV10's own forces, to 0.03 eV/Å unless a doubt says otherwise, by our optimiser, in which a learned potential only chooses the next point. Each energy is then a single point with a search for lower electronic states, magnetic ones included. The values in HSE06-D3(BJ), rev-vdW-DF2, RPBE and ωB97M-V are such single points on r²SCAN+rVV10's structures, and not those methods' own minima or saddles. RPBE has no dispersion term, so can put a state that dispersion binds, as it does a large adsorbed molecule, far too high.", "search": "Paths were searched with the potential PET-MAD (PET-MAD-S 1.6, learned from r²SCAN without spin), with D3(BJ) added. From 64 choices of reacting atoms it relaxed 211 poses with the bonds half made, tried to climb from 32 of them to saddles, and drove the bonds from 20 other starts, and found 50 paths, repeats included. The choices were of these sorts: Si goes to a bridging F that isn't bonded to that Zn atom; Si goes to a bridging F of the same Zn atom. 3 of the lowest paths were then tried in DFT. The record gives one that runs downhill from the gas if there is one, and otherwise the lowest, preferring those without side reactions. Each saddle has a negative curvature in DFT, and was followed down on both sides. A lower path, or another reaction altogether, may exist. Any barrier between the gas and the path's start wasn't searched for in DFT. Where a path's products lie above its saddle, it was ranked mostly by their energy in the potential. The potential also searched for deeper bound states, from about 30 starts in which the ligand had already passed. By the potential, none was deep enough for its rise to the products to exceed the path's largest.", "zero_point_terms": "They are harmonic, from the vibrations of 9 atoms at and around the reacting bonds, with all the others held. None is given for a value whose free molecule isn't wholly among those atoms.", "warnings": "The optimiser's points go through the program's interface for dynamics, which can warn of a trajectory's energy whenever the search jumps to an unrelated structure. A real change of electronic state at a given structure shows against its single point, and is then listed as a doubt."}, "known_errors": ["This sort missed our check against the temperatures at which chlorosilanes begin to exchange Cl for F on fluoride powders, which tests only an order. Over 14 cases, the path's highest point over the free reagent in r²SCAN+rVV10 put 16 of 22 like pairs (73%) in the measured order, where the mark was 75% and chance gives 50%. No other reagent or sort of surface was tested. Si(CH₃)₄, which doesn't react, lay above SiCl₄ on 5 of the 5 fluorides that have both values, where the mark was 5 of 6. No single step's measured barrier was found.", "A search with twice the effort and another seed led DFT to a highest saddle or a product over 0.1 eV lower in 8 of 28 repeated cases (by up to 1.19 eV), and to another sort of outcome in 3. On bare oxides alone, it found a lower one in 4 of 7. A finer k-mesh changed 14 cases' energies by 0.003 eV on average (0.4% of their mean size), and by at most 0.01.", "Molecules and crystals passed our check of the changes between like cases, against measured or tabulated enthalpies, which include the vibrations that these energies lack. r²SCAN+rVV10's mean errors, with their shares of the enthalpies' mean size, were 0.17 eV (5%) for 19 sublimations of halides, 0.10 eV (9%) for 13 gaseous dimers and adducts, 0.31 eV (33%) for 9 gas reactions that each exchange two to four F for Cl (half of it from InF₃ alone) and 0.33 eV (35%) for 4 reactions that form gaseous acetylacetonates. In the first two groups its values mostly lie above the enthalpies. On r²SCAN+rVV10's structures the four shares were 4, 8, 50 and 52% in HSE06-D3(BJ); 11, 10, 39 and 46% in rev-vdW-DF2; 43, 42, 41 and 53% in RPBE; 4, 5, 35 and 24% in ωB97M-V.", "Energies are electronic ones, extrapolated to no smearing, with no zero-point, thermal or entropy terms and no spin–orbit coupling. They hold for this slab and coverage, and the slab's size wasn't varied for this case."], "reacting_bonds": {"site_and_mechanism": "Si goes to a bridging F that isn't bonded to that Zn atom", "bonds_to_form": ["C146–Zn43", "Si145–F130"], "bonds_to_break": ["Si145–C146"], "bonds_free_to_break_or_stay": ["F130–Zn22", "F130–Zn24"]}, "outcome": "One saddle was found on the path.", "values": [{"quantity": "barrier", "definition": "The energy of the saddle less that of the path's start.", "eV": {"r²SCAN+rVV10": 1.79, "HSE06-D3(BJ)": 1.87, "rev-vdW-DF2": 1.6, "RPBE": 1.7, "ωB97M-V": 1.75}, "agreement": "The slab's 4 methods with dispersion span 0.27 eV, or 15% of r²SCAN+rVV10's value.", "zero_point_term_to_add_eV": {"r²SCAN+rVV10": -0.04}}, {"quantity": "saddle's energy from the gas", "definition": "The energy of the saddle less that of the reactants apart. It's negative where the saddle lies below the gas's level.", "eV": {"r²SCAN+rVV10": 0.78, "HSE06-D3(BJ)": 0.97, "rev-vdW-DF2": 0.86, "RPBE": 2.02, "ωB97M-V": 0.84}, "agreement": "The slab's 4 methods with dispersion agree on the sign, and span 0.19 eV, or 24% of r²SCAN+rVV10's value. RPBE, without dispersion, has the same sign as r²SCAN+rVV10."}, {"quantity": "reverse barrier", "definition": "The energy of the saddle less that of the path's end.", "eV": {"r²SCAN+rVV10": 1.34, "HSE06-D3(BJ)": 1.41, "rev-vdW-DF2": 1.29, "RPBE": 1.32, "ωB97M-V": 1.33}, "agreement": "The slab's 4 methods with dispersion span 0.12 eV, or 9% of r²SCAN+rVV10's value.", "zero_point_term_to_add_eV": {"r²SCAN+rVV10": 0.0}}, {"quantity": "largest rise", "definition": "Each method's own largest rise from one state to a later one, between the reactants and the products, among the states that it calculated. In r²SCAN+rVV10 it's from the path's start to the saddle.", "eV": {"r²SCAN+rVV10": 1.79, "HSE06-D3(BJ)": 1.87, "rev-vdW-DF2": 1.6, "RPBE": 2.02, "ωB97M-V": 1.75}, "agreement": "The slab's 4 methods with dispersion span 0.27 eV, or 15% of r²SCAN+rVV10's value.", "zero_point_term_to_add_eV": {"r²SCAN+rVV10": -0.04}}, {"quantity": "adsorption energy", "definition": "The energy of the path's start less that of the reactants apart. It's negative where the gas binds, before it reacts. Only places near the reacting sites were searched.", "eV": {"r²SCAN+rVV10": -1.01, "HSE06-D3(BJ)": -0.9, "rev-vdW-DF2": -0.74, "RPBE": 0.31, "ωB97M-V": -0.91}, "agreement": "The slab's 4 methods with dispersion agree on the sign, and span 0.27 eV, or 27% of r²SCAN+rVV10's value. RPBE, without dispersion, has the opposite sign to r²SCAN+rVV10."}, {"quantity": "reaction energy", "definition": "The energy of the products apart less that of the reactants apart. It's negative where the step releases energy. The surface after was relaxed from this path's end, and may not be in its lowest form.", "eV": {"r²SCAN+rVV10": 0.58, "HSE06-D3(BJ)": 0.62, "rev-vdW-DF2": 0.45, "RPBE": 0.61, "ωB97M-V": 0.59}, "agreement": "The slab's 4 methods with dispersion agree on the sign, and span 0.17 eV, or 29% of r²SCAN+rVV10's value. RPBE, without dispersion, has the same sign as r²SCAN+rVV10."}, {"quantity": "reaction energy before anything leaves", "definition": "The energy of the path's end less that of the reactants apart.", "eV": {"r²SCAN+rVV10": -0.56, "HSE06-D3(BJ)": -0.44, "rev-vdW-DF2": -0.43, "RPBE": 0.69, "ωB97M-V": -0.49}, "agreement": "The slab's 4 methods with dispersion agree on the sign, and span 0.13 eV, or 23% of r²SCAN+rVV10's value. RPBE, without dispersion, has the opposite sign to r²SCAN+rVV10."}, {"quantity": "desorption energy of what leaves", "definition": "The energy of the products apart less that of the path's end. It includes the surface's relaxation afterwards, and no barrier to it was searched for.", "eV": {"r²SCAN+rVV10": 1.14, "HSE06-D3(BJ)": 1.06, "rev-vdW-DF2": 0.88, "RPBE": -0.08, "ωB97M-V": 1.09}, "agreement": "The slab's 4 methods with dispersion agree on the sign, and span 0.26 eV, or 23% of r²SCAN+rVV10's value. RPBE, without dispersion, has the opposite sign to r²SCAN+rVV10."}, {"quantity": "reaction energy once the surface has settled", "definition": "The same equation's energy, with the surface after in the lowest form that a separate search found for the ligand on that atom. It was relaxed by DFT, at a cutoff of 570 eV throughout, and no path to it was calculated. This record's doubts don't cover that form. In that form the metal atom has moved by 1.6 Å, and the value includes that.", "eV": {"r²SCAN+rVV10": 0.5, "rev-vdW-DF2": 0.15, "RPBE": -0.17, "HSE06-D3(BJ)": 0.37, "ωB97M-V": 0.47}, "agreement": "The slab's 4 methods with dispersion agree on the sign, and span 0.35 eV, or 70% of r²SCAN+rVV10's value. RPBE, without dispersion, has the opposite sign to r²SCAN+rVV10."}], "notes": ["Where two minima follow each other on the path, the saddle between them wasn't located. They can differ in conformation or in bonding."], "states": {"about": "All of these are r²SCAN+rVV10's, unless a key names another method. An atom's number is its place in the cell, and a bonded neighbour is any atom within about 1.3 times the sum of the covalent radii, which at a saddle can be a mere contact. Energies count from the surface before the step, with any arriving gas far away. An imaginary wavenumber is from DFT's curvature along a direction that the optimiser's model gave, so its size is a lower limit. Stiff vibrations are the harmonic ones above 1300 cm⁻¹, of the atoms around the reacting bonds alone. A slab's gap and edges are those of the whole thin slab at its k-points, surface states and underside included, so they aren't the material's own. Where a molecule has no bound empty level, its LUMO is a state of its box. The dipole is the whole cell's, and is positive where its positive end is on top.", "in_order": [{"state": "the surface before the step", "is": "a minimum", "lengths_Å": {"F130–Zn22": 1.93, "F130–Zn24": 1.93}, "bonded_neighbours_Å": {"Zn22": "F129 1.93, F130 1.93, F97 2.08, F96 2.09, F98 2.12, F95 2.12", "Zn24": "F131 1.93, F130 1.93, F100 2.08, F99 2.09, F98 2.12, F101 2.12", "Zn43": "F87 1.96, F100 2.00, F97 2.00, F120 2.00, F123 2.00", "F130": "Zn24 1.93, Zn22 1.93"}, "bader_charges_e": {"Zn22": 1.52, "Zn24": 1.52, "Zn43": 1.52, "F130": -0.75}, "gap_eV": {"r²SCAN+rVV10": 3.8, "HSE06-D3(BJ)": 5.56}, "band_edges_from_the_vacuum_eV": {"r²SCAN+rVV10": {"highest_filled": -8.33, "lowest_empty": -4.53}, "HSE06-D3(BJ)": {"highest_filled": -9.63, "lowest_empty": -4.06}}, "dipole_e_Å": -0.01}, {"state": "the arriving gas", "is": "a molecule of SiC₄H₁₂", "lengths_Å": {"Si145–C146": 1.87}, "stiff_vibrations_per_cm": [1454, 1456, 3019, 3096, 3097], "bonded_neighbours_Å": {"C146": "H147 1.09, H149 1.09, H148 1.09, Si145 1.87"}, "bader_charges_e": {"Si145": 2.94, "C146": -0.72}, "homo_lumo_gap_eV": {"r²SCAN+rVV10": 7.08, "HSE06-D3(BJ)": 7.36}}, {"state": "the path's start", "is": "a minimum", "energy_eV": -1.01, "lengths_Å": {"C146–Zn43": 2.54, "Si145–F130": 4.14, "Si145–C146": 1.89, "F130–Zn22": 1.95, "F130–Zn24": 1.95}, "stiff_vibrations_per_cm": [1462, 1489, 2938, 3044, 3101], "bonded_neighbours_Å": {"Zn22": "F129 1.95, F130 1.95, F97 2.05, F96 2.09, F95 2.10, F98 2.10", "Zn24": "F131 1.94, F130 1.95, F100 2.06, F99 2.09, F98 2.11, F101 2.11", "Zn43": "F87 2.00, F120 2.02, F97 2.03, F123 2.03, F100 2.03", "F130": "Zn24 1.95, Zn22 1.95", "C146": "H149 1.09, H148 1.10, H147 1.10, Si145 1.89"}, "bader_charges_e": {"Zn22": 1.52, "Zn24": 1.52, "Zn43": 1.5, "F130": -0.76, "Si145": 2.94, "C146": -0.76, "sum over the atoms from the gas": 0.16}, "gap_eV": {"r²SCAN+rVV10": 3.84, "HSE06-D3(BJ)": 4.94}, "dipole_e_Å": 0.55}, {"state": "intermediate 1", "is": "a minimum", "energy_eV": -0.73, "lengths_Å": {"C146–Zn43": 2.4, "Si145–F130": 3.78, "Si145–C146": 1.91, "F130–Zn22": 1.95, "F130–Zn24": 1.95}}, {"state": "the saddle", "is": "a saddle", "energy_eV": 0.78, "lengths_Å": {"C146–Zn43": 2.01, "Si145–F130": 2.06, "Si145–C146": 2.51, "F130–Zn22": 2.13, "F130–Zn24": 2.13}, "angles_deg": {"Si145–C146–Zn43": 139, "C146–Si145–F130": 70, "Zn22–F130–Si145": 131, "Zn24–F130–Si145": 130}, "imaginary_wavenumber_per_cm": 177, "stiff_vibrations_per_cm": [1419, 1456, 2975, 3087, 3172], "bonded_neighbours_Å": {"Zn22": "F129 1.94, F97 2.00, F98 2.04, F96 2.08, F95 2.09, F130 2.13", "Zn24": "F131 1.94, F100 1.99, F98 2.04, F99 2.08, F101 2.08, F130 2.13", "Zn43": "C146 2.01, F120 2.10, F123 2.10, F87 2.12, F97 2.20, F100 2.20", "F130": "Si145 2.06, Zn22 2.13, Zn24 2.13", "C146": "H148 1.08, H147 1.10, H149 1.10, Zn43 2.01"}, "bader_charges_e": {"Zn22": 1.52, "Zn24": 1.52, "Zn43": 1.32, "F130": -0.83, "Si145": 2.85, "C146": -0.4}, "gap_eV": {"r²SCAN+rVV10": 2.62, "HSE06-D3(BJ)": 3.69}, "dipole_e_Å": 0.68}, {"state": "the path's end", "is": "a minimum", "energy_eV": -0.56, "lengths_Å": {"C146–Zn43": 1.95, "Si145–F130": 1.68, "Si145–C146": 4.04, "F130–Zn22": 2.38, "F130–Zn24": 2.36}, "stiff_vibrations_per_cm": [1452, 1455, 3020, 3097, 3110], "bonded_neighbours_Å": {"Zn22": "F129 1.93, F97 1.96, F98 2.01, F95 2.03, F96 2.05", "Zn24": "F131 1.93, F100 1.96, F98 2.01, F101 2.03, F99 2.05", "Zn43": "C146 1.95, F123 2.15, F120 2.15, F87 2.17, F100 2.24, F97 2.24", "F130": "Si145 1.68", "C146": "H148 1.09, H149 1.09, H147 1.09, Zn43 1.95"}, "bader_charges_e": {"Zn22": 1.52, "Zn24": 1.52, "Zn43": 1.23, "F130": -0.88, "Si145": 3.04, "C146": -0.34}, "gap_eV": {"r²SCAN+rVV10": 2.1, "HSE06-D3(BJ)": 3.16}, "dipole_e_Å": 0.63}, {"state": "the surface after the step", "is": "a minimum", "lengths_Å": {"C146–Zn43": 1.96}, "stiff_vibrations_per_cm": [1453, 1460, 3009, 3078, 3092], "bonded_neighbours_Å": {"Zn22": "F129 1.91, F97 1.95, F98 1.99, F95 1.99, F96 2.06", "Zn24": "F131 1.91, F100 1.95, F98 1.99, F101 1.99, F99 2.06", "Zn43": "C146 1.96, F123 2.14, F120 2.14, F87 2.16, F100 2.28, F97 2.28", "C146": "H148 1.09, H147 1.09, H149 1.09, Zn43 1.96"}, "bader_charges_e": {"Zn22": 1.5, "Zn24": 1.5, "Zn43": 1.22, "C146": -0.36}, "gap_eV": {"r²SCAN+rVV10": 2.17, "HSE06-D3(BJ)": 3.23}, "band_edges_from_the_vacuum_eV": {"r²SCAN+rVV10": {"highest_filled": -6.68, "lowest_empty": -4.51}, "HSE06-D3(BJ)": {"highest_filled": -7.29, "lowest_empty": -4.06}}, "dipole_e_Å": 0.01}, {"state": "the leaving gas", "is": "a molecule of SiC₃H₉F", "lengths_Å": {"Si145–F130": 1.61}, "bonded_neighbours_Å": {"F130": "Si145 1.61"}, "bader_charges_e": {"F130": -0.88, "Si145": 3.06}, "homo_lumo_gap_eV": {"r²SCAN+rVV10": 7.31, "HSE06-D3(BJ)": 7.62}}]}, "structures": {"about": "Positions in Å of the reacting groups and the atoms that hold them, with the vacuum along +z. The minima and saddles are r²SCAN+rVV10's. The slab is periodic in its plane, so two bonded atoms may be printed a cell apart."}, "run_times": ["search for a molecule's low forms with the learned potential OrbMol-v2, 2 runs (14 to 17 atoms): 22 to 34 s each on 8 vCPUs (AMD EPYC).", "search for the step's paths with the learned potential PET-MAD and D3(BJ) (161 atoms): 4,426 s on 16 vCPUs (AMD EPYC).", "r²SCAN+rVV10 relaxation, with the learned potential PET-MAD choosing the steps, 10 runs (144 to 161 atoms): 42 to 148 s each on 16 vCPUs (AMD EPYC).", "r²SCAN+rVV10 single point, with a search for lower electronic states, 14 runs (144 to 161 atoms): 76 to 119 s each on 16 vCPUs (AMD EPYC).", "r²SCAN+rVV10 relaxation of a molecule in the DFT code, with the learned potential PET-MAD choosing the steps, 3 runs (14 to 17 atoms): 24 to 32 s each on 8 vCPUs (AMD EPYC).", "r²SCAN+rVV10 single point of a molecule in the DFT code, with a search for lower electronic states, 5 runs (14 to 17 atoms): 28 to 65 s each on 8 vCPUs (AMD EPYC).", "r²SCAN+rVV10 search for saddles and their ends in the DFT code, with the learned potential PET-MAD choosing the steps (161 atoms): 1,930 s on 16 vCPUs (AMD EPYC).", "rev-vdW-DF2 single point of a molecule in the DFT code, with a search for lower electronic states, 4 runs (14 to 17 atoms): 20 to 41 s each on 8 vCPUs (AMD EPYC).", "RPBE single point of a molecule in the DFT code, with a search for lower electronic states, 4 runs (14 to 17 atoms): 11 to 24 s each on 8 vCPUs (AMD EPYC).", "HSE06-D3(BJ) single point of a molecule in the DFT code, with a search for lower electronic states, 3 runs (14 to 17 atoms): 28 to 38 s each on 8 vCPUs (AMD EPYC).", "ωB97M-V single point of a molecule in the DFT code, with a search for lower electronic states, 2 runs (14 to 17 atoms): 74 to 81 s each on 8 vCPUs (AMD EPYC).", "rev-vdW-DF2 single point, with a search for lower electronic states, 3 runs (144 to 147 atoms): 45 to 67 s each on 16 vCPUs (AMD EPYC).", "RPBE single point, with a search for lower electronic states, 3 runs (144 to 147 atoms): 37 to 70 s each on 16 vCPUs (AMD EPYC).", "HSE06-D3(BJ) single point, with a search for lower electronic states (144 atoms): 18 s on one H100.", "ωB97M-V single point, with a search for lower electronic states, 3 runs (144 to 147 atoms): 36 to 51 s each on one H200.", "rev-vdW-DF2 single points on 4 structures in the DFT code, with a search for lower electronic states (161 atoms): 246 s on 16 vCPUs (AMD EPYC).", "RPBE single points on 4 structures in the DFT code, with a search for lower electronic states (161 atoms): 195 s on 16 vCPUs (AMD EPYC).", "HSE06-D3(BJ) single points on 4 structures in the DFT code, with a search for lower electronic states (161 atoms): 66 s on one H200.", "ωB97M-V single points on 4 structures in the DFT code, with a search for lower electronic states (161 atoms): 179 s on one H200.", "r²SCAN+rVV10 force constants by finite differences in the DFT code, 5 runs (144 to 161 atoms): 220 to 608 s each on 16 vCPUs (AMD EPYC).", "r²SCAN+rVV10 force constants by finite differences in the DFT code, 2 runs (14 to 17 atoms): 79 to 143 s each on 8 vCPUs (AMD EPYC).", "search for bound states with the learned potential PET-MAD and D3(BJ) (161 atoms): 265 s on 16 vCPUs (Intel Xeon).", "HSE06-D3(BJ) single point, with a search for lower electronic states, 2 runs (144 to 147 atoms): 18 s each on one H200.", "search for low forms with the learned potential PET-MAD and D3(BJ) (147 atoms): 1,971 s on 16 vCPUs (AMD EPYC).", "r²SCAN+rVV10 relaxation of a molecule in the DFT code, with the learned potential OrbMol-v2 choosing the steps, 2 runs (14 to 17 atoms): 19 to 21 s each on 16 vCPUs (AMD EPYC).", "HSE06-D3(BJ) single point of a molecule in the DFT code, with a search for lower electronic states (17 atoms): 10 s on one H200.", "ωB97M-V single point of a molecule in the DFT code, with a search for lower electronic states, 2 runs (14 to 17 atoms): 18 s each on one H200.", "a run of the DFT code that needed more memory (14 atoms): 55 s on 8 vCPUs (AMD EPYC)."]}